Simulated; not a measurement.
{"title": "Co-reactant's ligand exchange, on α-cristobalite SiO₂(101) with 4.9 single silanols per nm²: first InMe₃ binds at O–H and loses Me as CH₄; and in this step H₂Se replaces the grafted group's Me with SeH, releasing CH₄", "sort": "co-reactant's ligand exchange", "process": "Steps of this sort occur in a co-reactant's half-cycle of atomic layer deposition. These molecules and this surface are one of many combinations that were calculated for comparison, and need not be a working process.", "equation": "O–InMe₂* + H₂Se → O–InMe(SeH)* + CH₄", "notation": "A star marks what is bound to the surface. The atoms before a grafted atom count the surface's hydrogens that its ligands have taken, and it may be bonded to more. Me is methyl.", "surface": "α-cristobalite SiO₂(101) with 4.9 single silanols per nm², carrying the product of O–H* + InMe₃ → O–InMe₂* + CH₄. Its In atom is bonded to one O and one OH of the face's own", "molecules": ["InMe₃, trimethylindium (TMIn)", "H₂Se, hydrogen selenide", "CH₄, methane"], "series": [{"series": "on α-cristobalite SiO₂(101) with 4.9 single silanols per nm²: first MMe₃ binds at O–H and loses Me as CH₄; and in this step H₂Se replaces the grafted group's Me with SeH, releasing CH₄", "what_changes": "the central atom M", "here": "In"}, {"series": "on α-cristobalite SiO₂(101) with 4.9 single silanols per nm²: first InMe₃ binds at O–H and loses Me as CH₄; and in this step HY replaces the grafted group's Me with Y, releasing CH₄", "what_changes": "the molecule HY", "here": "H₂Se"}], "method": {"slab": "The slab was cut from the bulk crystal, with two sheets of tetrahedra. Its lowest layers are held at the bulk's places, and their cut bonds are capped with H. Its top was annealed with the learned potential PET-MAD-S 1.6, and r²SCAN+rVV10 then chose among several forms. The cell has r²SCAN+rVV10's own lattice constants. For this record DFT relaxed all but the 40 held atoms of the slab's 120 (InSi₃₂C₂H₂₁O₆₄), in a periodic cell of 12.86 by 12.86 Å at 99° (1.63 nm²) that is 25 Å high. Any DFT that went into making the slab beforehand, as for its lattice constants, was done in our DFT code, another plane-wave PAW code.", "dft": "Plane-wave PAW DFT in VASP 6.6.1, with a cutoff of 500 eV, the Γ point alone, Gaussian smearing of 0.01 eV and a dipole correction. Each gas is one molecule in a box, at the same cutoff. The PAW datasets are VASP's C_GW_new, H_GW, In_d, O_GW_new, Se_GW and Si, whose projectors are applied in real space on slabs. Structures were converged on r²SCAN+rVV10's own forces, to 0.03 eV/Å unless a doubt says otherwise, by our optimiser, in which a learned potential only chooses the next point. Each energy is then a single point from a fresh start, with its total moment held at a whole number. Where a closed shell on a slab had orbitals that polarise easily, or a narrow gap, a start with opposed moments was tried too, and a triplet if that won, if the gap was narrow or, in r²SCAN+rVV10, if one atom had filled and empty levels close together. A molecule with a small gap was tried at other total moments. Other methods began from r²SCAN+rVV10's moments, and on a slab kept an open shell's total. The lowest state is given, and that search can miss a lower one. The values in HSE06-D3(BJ), rev-vdW-DF2 and RPBE are such single points on r²SCAN+rVV10's structures, and not those methods' own minima or saddles. RPBE has no dispersion term, so can put a state that dispersion binds, as it does a large adsorbed molecule, far too high. Short launches in RPBE start each run, seed its spins, and print the charges of r²SCAN+rVV10's orbitals, which they then hold still. Their energies and forces, of which VASP can warn, aren't used.", "search": "Paths were searched with the potential PET-MAD (PET-MAD-S 1.6, learned from r²SCAN without spin), with D3(BJ) added. From 6 choices of reacting atoms it relaxed 203 poses with the bonds half made, tried to climb from 32 of them to saddles, and drove the bonds from 20 other starts, and found 32 paths, repeats included. The choices were of these sorts: at the grafted In, with the molecule's hydrogen going straight to the Me; at the grafted In, with the molecule's proton passed on by an OH bonded to one Si; at the grafted In, with the molecule's proton passed on by an OH bonded to one In and one Si. A second learned potential made 173 further searches for saddles and relaxed 200 poses of the adsorbed gas. The path that is given began as the second potential's proposal. 10 of the lowest paths were then tried in DFT. The record gives one that runs downhill from the gas if there is one, and otherwise the lowest, preferring those without side reactions. Each saddle has a negative curvature in DFT, and was followed down on both sides. A lower path, or another reaction altogether, may exist. Any barrier between the gas and the path's start wasn't searched for in DFT.", "clusters": "A value “on a cluster” is the slab's in HSE06-D3(BJ), plus the named method's less HSE06-D3(BJ)'s on C2H17InO3SeSi2, which is cut from each structure around the reacting atoms, with H on its 7 cut bonds. A gas is its own cluster. Those runs are PySCF's, all-electron and scalar-relativistic (X2C), with density fitting and no counterpoise correction. The functionals are in x2c-TZVPPall with added diffuse functions, and the VV10 and rVV10 terms are evaluated on densities that were converged without them. CCSD(T) is on restricted Hartree–Fock orbitals in x2c-TZVPPall, with a frozen core, and without the empty natural orbitals that MP2 and HSE06 hardly fill. MP2 adds those orbitals and the step to x2c-QZVPPall with diffuse functions, without extrapolating. Whatever the cluster leaves out, such as most of a molecule's binding by dispersion, stays the hybrid's. As a test of the cut, the change from r²SCAN+rVV10 to HSE06-D3(BJ) in the barrier differs by 0.03 eV between cluster and slab, or 5% of that value. In six other cases, ωB97M-V's values on a cluster lay a mean 0.07 eV (6%) from its values on the whole slab in our DFT code, mostly binding more, and 0.19 eV (25%) for one adsorption.", "zero_point_terms": "They are harmonic, from the vibrations of 18 atoms at and around the reacting bonds, with all the others held. Each is for r²SCAN+rVV10's own states, and needn't suit a method whose value is between others. DFT's are from central differences of 0.03 Å, which soften the turning of an X–H, so that a free H₂'s or HF's reads up to about 200i cm⁻¹. "}, "known_errors": ["This sort of step missed our check against measurements. Against 4 measured apparent activation energies, of silanes with silica's OH and of water with Al–CH₃, with zero-point terms added, r²SCAN+rVV10 was off by 0.27 eV on average (31% of their mean size), and too low in 2. On the same structures the error was 0.26 eV (30%) in HSE06-D3(BJ), 0.28 eV (33%) in rev-vdW-DF2, 0.48 eV (56%) in RPBE. Of 5 differences over 0.3 eV between those cases, r²SCAN+rVV10 had the right sign in 3, and was off by 0.45 eV (55%) on average. One reference was measured in supercritical CO₂, and one is our slope through two measured rates. No barrier of a metal precursor, or on a nitride, was checked. As a rough test of energies, one molecule's ligand exchanges in r²SCAN+rVV10 released this share of a whole cycle's measured heat, which includes the film's condensation: 72% for Al₂O₃. These checks, and any counts of repeated searches, are from calculations in our DFT code, another code. On our DFT code's structures for 81 cases, VASP's barriers and energies differed from that code's by a mean 0.016 eV in r²SCAN+rVV10 (1.4% of their mean size), by 0.009 eV or less in HSE06-D3(BJ) and RPBE (under 1%), and by 0.031 eV in rev-vdW-DF2 (3%). In the 38 quickest of 64 cases that were repeated whole, r²SCAN+rVV10's values differed by a median 0.013 eV (1%). But three of those searches ended with another path or site, and had values up to fourfold, or 1.5 eV, apart.", "In 97 random steps of this kind, searched with one potential, a second search with twice the tries found a path more than 0.1 eV lower, or one with no barrier, in 16, where barriers averaged 0.9 eV. Three slower ones hadn't ended, and neither search can find a mechanism that wasn't among its routes.", "In our DFT code, a finer k-mesh moved barriers and reaction energies by under 0.01 eV on average (under 1%), and by 0.17 eV at most.", "Energies are electronic ones, extrapolated to no smearing, with no zero-point, thermal or entropy terms and no spin–orbit coupling. They hold for this slab and coverage, and the slab's size wasn't varied for this case."], "reacting_bonds": {"site_and_mechanism": "at the grafted In, with the molecule's proton passed on by an OH bonded to one Si", "bonds_to_form": ["In112–Se121", "H122–O105", "H109–C113"], "bonds_to_break": ["Se121–H122", "O105–H109", "In112–C113"]}, "outcome": "One saddle was found on the path.", "values": [{"quantity": "barrier", "definition": "The energy of the saddle less that of the adsorbed complex. The path itself starts 0.07 eV above the latter, and no barrier between those two was calculated.", "eV": {"r²SCAN+rVV10": 0.69, "CCSD(T) on a cluster": 0.94, "HSE06-D3(BJ)": 0.73, "rev-vdW-DF2": 0.77, "RPBE": 0.84, "ωB97M-V on a cluster": 0.87}, "agreement": "The slab's 3 methods with dispersion span 0.08 eV, or 12% of r²SCAN+rVV10's value.", "zero_point_term_to_add_eV": {"r²SCAN+rVV10": -0.04}}, {"quantity": "saddle's energy from the gas", "definition": "The energy of the saddle less that of the reactants apart. It's negative where the saddle lies below the gas's level.", "eV": {"r²SCAN+rVV10": 0.27, "CCSD(T) on a cluster": 0.51, "HSE06-D3(BJ)": 0.23, "rev-vdW-DF2": 0.35, "RPBE": 0.75, "ωB97M-V on a cluster": 0.43}, "agreement": "The slab's 3 methods with dispersion agree on the sign, and span 0.12 eV, or 44% of r²SCAN+rVV10's value. RPBE, without dispersion, has the same sign as r²SCAN+rVV10.", "zero_point_term_to_add_eV": {"r²SCAN+rVV10": -0.01}}, {"quantity": "reverse barrier", "definition": "The energy of the saddle less that of the path's end.", "eV": {"r²SCAN+rVV10": 1.82, "CCSD(T) on a cluster": 2.08, "HSE06-D3(BJ)": 1.88, "rev-vdW-DF2": 1.79, "RPBE": 1.98, "ωB97M-V on a cluster": 2.0}, "agreement": "The slab's 3 methods with dispersion span 0.09 eV, or 5% of r²SCAN+rVV10's value.", "zero_point_term_to_add_eV": {"r²SCAN+rVV10": -0.13}}, {"quantity": "adsorption energy", "definition": "The energy of the adsorbed complex less that of the reactants apart. It's negative where the gas binds, before it reacts. Only places near the reacting sites were searched.", "eV": {"r²SCAN+rVV10": -0.42, "CCSD(T) on a cluster": -0.43, "HSE06-D3(BJ)": -0.5, "rev-vdW-DF2": -0.41, "RPBE": -0.09, "ωB97M-V on a cluster": -0.43}, "agreement": "The slab's 3 methods with dispersion agree on the sign, and span 0.09 eV, or 21% of r²SCAN+rVV10's value. RPBE, without dispersion, has the same sign as r²SCAN+rVV10.", "zero_point_term_to_add_eV": {"r²SCAN+rVV10": 0.03}}, {"quantity": "reaction energy", "definition": "The energy of the products apart less that of the reactants apart. It's negative where the step releases energy. The surface after was relaxed from this path's end, and may not be in its lowest form.", "eV": {"r²SCAN+rVV10": -1.42, "CCSD(T) on a cluster": -1.44, "HSE06-D3(BJ)": -1.49, "rev-vdW-DF2": -1.32, "RPBE": -1.41, "ωB97M-V on a cluster": -1.44}, "agreement": "The slab's 3 methods with dispersion agree on the sign, and span 0.17 eV, or 12% of r²SCAN+rVV10's value. RPBE, without dispersion, has the same sign as r²SCAN+rVV10.", "zero_point_term_to_add_eV": {"r²SCAN+rVV10": 0.08}}, {"quantity": "reaction energy to the lowest product found", "definition": "The same equation's energy, to the lowest product of a separate search over sites and conformers, which a learned potential proposed and DFT relaxed. No path to that product was calculated. This case's series take this value. Its route or site, before it relaxed: at the grafted In, with the molecule's proton passed on by an OH bonded to one Si. In it O97 is bonded to H122 and Si73; In112 is bonded to O98, C113, O104 and Se121; Se121 is bonded to H123 and In112; H122 is bonded to O97.", "eV": {"r²SCAN+rVV10": -1.54, "HSE06-D3(BJ)": -1.58, "rev-vdW-DF2": -1.44, "RPBE": -1.44}, "agreement": "The slab's 3 methods with dispersion agree on the sign, and span 0.14 eV, or 9% of r²SCAN+rVV10's value. RPBE, without dispersion, has the same sign as r²SCAN+rVV10."}, {"quantity": "reaction energy before anything leaves", "definition": "The energy of the path's end less that of the reactants apart.", "eV": {"r²SCAN+rVV10": -1.55, "CCSD(T) on a cluster": -1.57, "HSE06-D3(BJ)": -1.65, "rev-vdW-DF2": -1.44, "RPBE": -1.23, "ωB97M-V on a cluster": -1.57}, "agreement": "The slab's 3 methods with dispersion agree on the sign, and span 0.21 eV, or 14% of r²SCAN+rVV10's value. RPBE, without dispersion, has the same sign as r²SCAN+rVV10.", "zero_point_term_to_add_eV": {"r²SCAN+rVV10": 0.11}}, {"quantity": "desorption energy of what leaves", "definition": "The energy of the products apart less that of the path's end. It includes the surface's relaxation afterwards, and no barrier to it was searched for.", "eV": {"r²SCAN+rVV10": 0.13, "CCSD(T) on a cluster": 0.13, "HSE06-D3(BJ)": 0.15, "rev-vdW-DF2": 0.11, "RPBE": -0.17, "ωB97M-V on a cluster": 0.13}, "agreement": "The slab's 3 methods with dispersion agree on the sign, and span 0.04 eV, or 31% of r²SCAN+rVV10's value. RPBE, without dispersion, has the opposite sign to r²SCAN+rVV10.", "zero_point_term_to_add_eV": {"r²SCAN+rVV10": -0.03}}], "rate_constants": {"about": "log₁₀ of rates in s⁻¹ over one saddle at one site, by harmonic transition-state theory. Each takes its method's energies, and r²SCAN+rVV10's quantum vibrations of the atoms that the zero-point terms cover, with those under 50 cm⁻¹ raised to that. The spread is that of the methods with dispersion. It isn't the whole error, since tunnelling, other paths, anharmonic motion and the other atoms' entropy are left out. None is given where a barrier is too low for the theory, or from a molecule that the method binds by under 3kT. They haven't been checked against measurements, and aren't rates of growth or etching.", "tables": [{"of": "From the gas over the saddle. It's for a free site and an ideal gas at 1 Torr, and holds while adsorbed molecules mostly desorb again. None is given where they would mostly fill the site.", "rates": [{"celsius": 100, "log10_per_second": {"r²SCAN+rVV10": -1.7, "CCSD(T) on a cluster": -5.0, "HSE06-D3(BJ)": -1.3, "rev-vdW-DF2": -2.9, "RPBE": -8.3, "ωB97M-V on a cluster": -4.0}, "spread_in_decades": 3.7}, {"celsius": 200, "log10_per_second": {"r²SCAN+rVV10": -1.0, "CCSD(T) on a cluster": -3.5, "HSE06-D3(BJ)": -0.6, "rev-vdW-DF2": -1.9, "RPBE": -6.1, "ωB97M-V on a cluster": -2.8}, "spread_in_decades": 2.9}, {"celsius": 300, "log10_per_second": {"r²SCAN+rVV10": -0.5, "CCSD(T) on a cluster": -2.6, "HSE06-D3(BJ)": -0.2, "rev-vdW-DF2": -1.2, "RPBE": -4.7, "ωB97M-V on a cluster": -1.9}, "spread_in_decades": 2.4}, {"celsius": 400, "log10_per_second": {"r²SCAN+rVV10": -0.1, "CCSD(T) on a cluster": -1.9, "HSE06-D3(BJ)": 0.2, "rev-vdW-DF2": -0.7, "RPBE": -3.7, "ωB97M-V on a cluster": -1.3}, "spread_in_decades": 2.1}]}, {"of": "From the adsorbed complex over the saddle. The molecule can desorb instead, so this doesn't rank gases by how readily they react.", "rates": [{"celsius": 100, "log10_per_second": {"r²SCAN+rVV10": 2.6, "CCSD(T) on a cluster": -0.8, "HSE06-D3(BJ)": 2.0, "rev-vdW-DF2": 1.5, "RPBE": null, "ωB97M-V on a cluster": 0.2}, "spread_in_decades": 3.4}, {"celsius": 200, "log10_per_second": {"r²SCAN+rVV10": 4.3, "CCSD(T) on a cluster": 1.7, "HSE06-D3(BJ)": 3.9, "rev-vdW-DF2": 3.6, "RPBE": null, "ωB97M-V on a cluster": 2.5}, "spread_in_decades": 2.6}, {"celsius": 300, "log10_per_second": {"r²SCAN+rVV10": 5.5, "CCSD(T) on a cluster": 3.3, "HSE06-D3(BJ)": 5.1, "rev-vdW-DF2": 4.9, "RPBE": null, "ωB97M-V on a cluster": 4.0}, "spread_in_decades": 2.2}, {"celsius": 400, "log10_per_second": {"r²SCAN+rVV10": 6.3, "CCSD(T) on a cluster": 4.5, "HSE06-D3(BJ)": 6.0, "rev-vdW-DF2": 5.8, "RPBE": null, "ωB97M-V on a cluster": 5.0}, "spread_in_decades": 1.8}]}, {"of": "Backwards from the path's end over the saddle. The molecule can desorb instead, so this doesn't rank gases by how readily they react.", "rates": [{"celsius": 100, "log10_per_second": {"r²SCAN+rVV10": null, "CCSD(T) on a cluster": -15.3, "HSE06-D3(BJ)": -12.5, "rev-vdW-DF2": null, "RPBE": null, "ωB97M-V on a cluster": -14.2}}]}]}, "notes": ["HSE06-D3(BJ)'s exact exchange is on VASP's coarser grid (PRECFOCK = Fast). "], "states": {"about": "All of these are r²SCAN+rVV10's, unless a key names another method. An atom's number is its place in the cell, and a bonded neighbour is any atom within about 1.3 times the sum of the covalent radii, which at a saddle can be a mere contact. Energies count from the surface before the step, with any arriving gas far away. An imaginary wavenumber is from DFT's curvature along a direction that the optimiser's model gave, so its size is roughly a lower limit. Stiff vibrations are the harmonic ones above 1300 cm⁻¹, of the atoms around the reacting bonds alone. A slab's gap and edges are those of the whole thin slab at its k-points, surface states and underside included, so they aren't the material's own. Where a molecule has no bound empty level, its LUMO is a state of its box. The dipole is the whole cell's, and is positive where its positive end is on top. Bader's charges are from VASP's smooth valence density, in basins that critic2 found, and in tests lay up to 0.23 e from those of our DFT code (about 6% of Si's, and 10% of H's). ", "in_order": [{"state": "the surface before the step", "is": "a minimum", "lengths_Å": {"H109–C113": 2.89, "O105–H109": 0.98, "In112–C113": 2.14}, "bonded_neighbours_Å": {"O105": "H109 0.98, Si82 1.63", "H109": "O105 0.98", "In112": "O98 2.12, O104 2.44, C113 2.14, C117 2.14", "C113": "H116 1.09, H115 1.09, H114 1.09, In112 2.14"}, "bader_charges_e": {"O105": -1.5, "H109": 0.69, "In112": 1.4, "C113": -0.23}, "gap_eV": {"r²SCAN+rVV10": 5.19, "HSE06-D3(BJ)": 5.89}, "band_edges_from_the_vacuum_eV": {"r²SCAN+rVV10": {"highest_filled": -6.59, "lowest_empty": -1.4}, "HSE06-D3(BJ)": {"highest_filled": -7.14, "lowest_empty": -1.25}}, "dipole_e_Å": 0.17}, {"state": "the arriving gas", "is": "a molecule of H₂Se", "lengths_Å": {"Se121–H122": 1.47}, "stiff_vibrations_per_cm": [2447, 2455], "bonded_neighbours_Å": {"Se121": "H123 1.47, H122 1.47", "H122": "Se121 1.47"}, "bader_charges_e": {"Se121": 0.15, "H122": -0.07}, "homo_lumo_gap_eV": {"r²SCAN+rVV10": 5.62, "HSE06-D3(BJ)": 5.87}}, {"state": "the adsorbed complex", "is": "a minimum off the path, the lowest that was found with the gas whole, which may lie at another site", "energy_eV": -0.42, "lengths_Å": {"Se121–H122": 1.47, "Se121–H108": 2.35, "H123–O106": 2.31}, "bonded_neighbours_Å": {"O106": "H110 0.97, Si83 1.64", "H108": "O104 0.99", "Se121": "H122 1.47, H123 1.47", "H122": "Se121 1.47", "H123": "Se121 1.47"}, "bader_charges_e": {"O106": -1.47, "H108": 0.64, "Se121": 0.11, "H122": -0.03, "H123": -0.02, "sum over the atoms from the gas": 0.07}, "gap_eV": {"r²SCAN+rVV10": 4.98, "HSE06-D3(BJ)": 5.65}, "dipole_e_Å": 0.22}, {"state": "the path's start", "is": "a minimum", "energy_eV": -0.35, "lengths_Å": {"In112–Se121": 3.5, "H122–O105": 2.09, "H109–C113": 2.26, "Se121–H122": 1.47, "O105–H109": 0.96, "In112–C113": 2.15}}, {"state": "the saddle", "is": "a saddle", "energy_eV": 0.27, "lengths_Å": {"In112–Se121": 2.73, "H122–O105": 1.05, "H109–C113": 1.57, "Se121–H122": 2.07, "O105–H109": 1.11, "In112–C113": 2.3}, "angles_deg": {"H122–Se121–In112": 75, "C113–In112–Se121": 103, "Se121–H122–O105": 155, "H109–O105–H122": 101, "O105–H109–C113": 166, "In112–C113–H109": 76}, "imaginary_wavenumber_per_cm": 468, "bonded_neighbours_Å": {"O105": "H122 1.05, H109 1.11, Si82 1.68", "H109": "O105 1.11", "In112": "O98 2.06, C117 2.15, C113 2.30, Se121 2.73", "C113": "H116 1.09, H115 1.09, H114 1.10, In112 2.30", "Se121": "H123 1.47, In112 2.73", "H122": "O105 1.05"}, "bader_charges_e": {"O105": -1.46, "H109": 0.58, "In112": 1.44, "C113": -0.47, "Se121": -0.41, "H122": 0.63}, "gap_eV": {"r²SCAN+rVV10": 4.89, "HSE06-D3(BJ)": 5.47}, "dipole_e_Å": 0.12, "other_bonds_since_the_reactants": "O104–In112 parted"}, {"state": "the path's end", "is": "a minimum", "energy_eV": -1.55, "lengths_Å": {"In112–Se121": 2.57, "H122–O105": 0.97, "H109–C113": 1.09, "Se121–H122": 3.09, "O105–H109": 3.66, "In112–C113": 4.48}, "bonded_neighbours_Å": {"O105": "H122 0.97, Si82 1.67, In112 2.42", "H109": "C113 1.09", "In112": "O98 2.01, O105 2.42, C117 2.13, Se121 2.57", "C113": "H114 1.09, H116 1.09, H115 1.09, H109 1.09", "Se121": "H123 1.47, In112 2.57", "H122": "O105 0.97"}, "bader_charges_e": {"O105": -1.47, "H109": 0.02, "In112": 1.46, "C113": 0.05, "Se121": -0.35, "H122": 0.68}, "gap_eV": {"r²SCAN+rVV10": 4.77, "HSE06-D3(BJ)": 5.42}, "dipole_e_Å": 0.19, "other_bonds_since_the_reactants": "O105–In112 formed, and O104–In112 parted"}, {"state": "the surface after the step", "is": "a minimum", "lengths_Å": {"In112–Se121": 2.57, "H122–O105": 0.97, "Se121–H122": 3.05}, "stiff_vibrations_per_cm": [1433, 1437, 2420, 3047, 3144, 3167, 3614, 3752], "bonded_neighbours_Å": {"O105": "H122 0.97, Si82 1.66, In112 2.39", "In112": "O98 2.02, O105 2.39, C117 2.13, Se121 2.57", "Se121": "H123 1.47, In112 2.57", "H122": "O105 0.97"}, "bader_charges_e": {"O105": -1.48, "In112": 1.46, "Se121": -0.35, "H122": 0.68}, "gap_eV": {"r²SCAN+rVV10": 4.78, "HSE06-D3(BJ)": 5.41}, "band_edges_from_the_vacuum_eV": {"r²SCAN+rVV10": {"highest_filled": -6.48, "lowest_empty": -1.7}, "HSE06-D3(BJ)": {"highest_filled": -6.97, "lowest_empty": -1.56}}, "dipole_e_Å": 0.14, "other_bonds_since_the_reactants": "O105–In112 formed, and O104–In112 parted"}, {"state": "the leaving gas", "is": "a molecule of CH₄", "lengths_Å": {"H109–C113": 1.09}, "bonded_neighbours_Å": {"H109": "C113 1.09", "C113": "H116 1.09, H114 1.09, H109 1.09, H115 1.09"}, "bader_charges_e": {"H109": 0.01, "C113": 0.01}, "homo_lumo_gap_eV": {"r²SCAN+rVV10": 9.67, "HSE06-D3(BJ)": 10.15}}]}, "structures": {"about": "Positions in Å of the reacting groups and the atoms that hold them, with the vacuum along +z. The slab is periodic in its plane, so two bonded atoms may be printed a cell apart. The minima and saddles are r²SCAN+rVV10's.", "the path's start": "Si82 3.38 2.77 12.78; O98 3.41 -1.30 13.81; O104 6.80 -1.35 14.10; O105 3.18 2.16 14.27; H109 3.97 1.83 14.71; In112 4.71 -1.34 15.43; C113 5.25 0.62 16.13; H114 5.71 1.20 15.32; H115 6.01 0.51 16.91; H116 4.41 1.17 16.57; C117 4.79 -3.39 16.06; Se121 1.37 -0.43 15.93; H122 2.07 0.65 15.21; H123 1.06 0.47 17.06", "the saddle": "Si82 3.39 2.73 12.71; O98 3.43 -1.25 13.74; O104 6.84 -1.22 14.19; O105 3.29 2.11 14.26; H109 4.16 1.61 14.74; In112 4.16 -0.70 15.58; C113 5.41 1.23 15.61; H114 5.81 1.85 14.80; H115 6.27 0.61 15.88; H116 5.18 1.87 16.46; C117 4.86 -2.34 16.78; Se121 1.63 0.21 15.99; H122 2.50 1.56 14.68; H123 1.87 1.13 17.11", "the path's end": "Si82 3.38 2.73 12.72; O98 3.39 -1.38 13.82; O104 7.01 -1.17 14.23; O105 3.07 2.02 14.20; H109 6.68 2.41 14.62; In112 3.38 -0.08 15.36; C113 6.53 3.11 15.44; H114 6.94 4.08 15.17; H115 7.03 2.74 16.34; H116 5.46 3.21 15.63; C117 5.07 0.21 16.63; Se121 0.92 -0.16 16.09; H122 2.12 2.14 14.42; H123 1.15 0.74 17.23"}, "run_times": ["search for the lowest product with the learned potential PET-MAD and D3(BJ), 2 runs (123 to 125 atoms): 455 to 471 s each on 16 vCPUs (Intel Xeon).", "first guesses at the step's saddles with the learned potential PET-MAD and D3(BJ), 2 runs (123 to 125 atoms): 348 to 489 s each on 16 vCPUs (AMD EPYC, Intel Xeon).", "relaxations with a learned potential, and not DFT, 3 runs (118 to 123 atoms): 27 to 39 s each on one shared H100.", "checks of the proposed structures with the learned potential PET-MAD and D3(BJ), 3 runs (123 to 125 atoms): 38 to 276 s each on 8 vCPUs (AMD EPYC).", "search for the step's paths with the learned potential PET-MAD and D3(BJ) (123 atoms): 5,397 s on 16 vCPUs (AMD EPYC).", "searches for saddles and their ends with a learned potential, and not DFT, 3 runs (123 atoms): 13 to 335 s each on one shared H100.", "single points of a molecule or a capped cluster in HSE06-D3(BJ), ωB97M-V, r²SCAN+rVV10, in a triple-zeta basis, in PySCF, 4 runs (3 to 23 atoms): 10 to 252 s each on 8 vCPUs (AMD EPYC).", "CCSD(T) of a molecule or a capped cluster in a triple-zeta basis, with MP2 in a quadruple-zeta one, in PySCF, 2 runs (21 to 23 atoms): 986 to 1,369 s each on 16 vCPUs (Intel Xeon).", "CCSD(T) of a molecule or a capped cluster in a triple-zeta basis, with MP2 in a quadruple-zeta one, in PySCF, 2 runs (3 to 5 atoms): 7 to 9 s each on 8 vCPUs (AMD EPYC).", "single points of a molecule or a capped cluster in HSE06-D3(BJ), ωB97M-V, r²SCAN+rVV10, in a triple-zeta basis, in PySCF, 3 runs (26 atoms): 162 to 194 s each on 16 vCPUs (AMD EPYC, Intel Xeon).", "CCSD(T) of a molecule or a capped cluster in a triple-zeta basis, with MP2 in a quadruple-zeta one, in PySCF, in which at least one calculation stopped for want of memory, 3 runs (26 atoms): 87 to 95 s each on 16 vCPUs (AMD EPYC, Intel Xeon).", "CCSD(T) of a molecule or a capped cluster in a triple-zeta basis, with MP2 in a quadruple-zeta one, in PySCF, 3 runs (26 atoms): 1,253 to 2,033 s each on 32 vCPUs (AMD EPYC)."]}